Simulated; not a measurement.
{"formula": "LiCrHfSe4", "space_group": "P2/m", "property": "magnetic ground state among collinear orders", "method": {"name": "r²SCAN", "program": "dft", "known_error": "On insulators without a U in our tests, it told rightly whether a magnet has a net moment or is an antiferromagnet in 124 of 135, missed measured ordered moments by 0.4 μB on average, and gave an order to 9 of 22 that really have none. Its competing phases and elements may have used any of our builds. Put on one zero, their energies agreed within 0.13 meV per atom in nine of ten, but about one magnetic run in fifty ended in another state."}, "notes": ["The moments are spins alone, and a site's is that within a sphere whose radius is about 0.4 of its atom's shortest bond.", "A label such as Se2 counts that element's sites, in the structure's order.", "The values with spin–orbit coupling rest on a further run, with no atom moved and the spins started along c. All the others leave it out.", "With spin–orbit coupling a gap in r²SCAN is usually too narrow, so it needn't be nearer the real one than the gap without."], "caution": "Some of these results are doubtful; see the notes after them.", "values": {"magnetic_order": "antiferromagnetic", "kind_of_order_is_decided_in_this_method": true, "net_moment_μB_per_formula_unit": 0.0, "site_moments_μB": {"Cr": [2.93, -2.93], "Se2": [0.06, -0.06]}, "with_spin_orbit": {"sizes_of_spin_moments_μB": {"Cr": 2.93}}, "without_it_on_the_same_k_points": {"sizes_of_spin_moments_μB": {"Cr": 2.93}}, "list_of_orders": [{"order": "the ground state's order (spins opposed in none of the Cr–Cr pairs at 3.73 Å, all at 6.42 Å and all at 6.48 Å)", "energy_meV_per_magnetic_atom": -8.8}, {"order": "spins opposed in none of the Cr–Cr pairs at 3.73 Å, all at 6.42 Å and half at 6.48 Å", "energy_meV_per_magnetic_atom": -8.7}, {"order": "spins opposed in none of the Cr–Cr pairs at 3.73 Å, all at 6.42 Å and none at 6.48 Å", "energy_meV_per_magnetic_atom": -8.7}, {"order": "spins opposed in none of the Cr–Cr pairs at 3.73 Å, none at 6.42 Å and all at 6.48 Å", "energy_meV_per_magnetic_atom": -0.4}, {"order": "parallel spins", "energy_meV_per_magnetic_atom": 0}, {"order": "spins opposed in all of the Cr–Cr pairs at 3.73 Å, none at 6.42 Å and all at 6.48 Å", "energy_meV_per_magnetic_atom": 13.1}]}, "structure": {"cell": {"a": 6.419, "b": 3.734, "c": 6.477, "beta": 89.95}, "sites": [["Li", "1a", 0, 0, 0], ["Cr", "1c", 0, 0, 0.5], ["Hf", "1h", 0.5, 0.5, 0.5], ["Se", "2m", 0.3262, 0, 0.2649], ["Se", "2n", 0.1551, 0.5, 0.7277]], "relaxed_in": "r²SCAN", "starting_structure": "a calculated one, made by putting other elements into a structure from the Materials Project or the Crystallography Open Database and relaxing it with the learned potential PET-OMat"}, "ground_state": {"method": "r²SCAN", "program": "dft", "energy_above_hull_meV_per_atom": 5}, "notes_on_the_results": {"notes": ["By their coarse meshes of k-points, the list's energies can be several meV off.", "Spins are parallel out to 3.73 Å, and opposed in all of the Cr–Cr pairs at 6.42 Å and in all at 6.48 Å. The spins form alternating (101) layers, 4.6 Å apart.", "This is the lowest state found from 11 collinear starts. The list's distances and energies, per Cr, are from rougher runs with fewer k-points, on the structure relaxed from parallel spins. With the full k-points, and relaxed only where that promised a gain, this state lies 8.4 meV per Cr below parallel spins. Relaxing this order promised next to no gain, so its structure is the one to which the parallel start relaxed. The list leaves out further states, from +2.9 up.", "Without a U, the gap in r²SCAN of a compound with moments on an open d shell can be several times too narrow."]}}